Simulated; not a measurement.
{"material": "amorphous SiO₂/largely crystalline HfO₂ with an oxide layer of 75% Dy and 25% Gd", "family": "dipole layers between amorphous silica and largely crystalline hafnia", "design": {"dopant": "Gd", "codopant": "Dy", "share": 75}, "added_cations_1e14_per_cm2": {"Dy": 5.44, "Gd": 1.81}, "method": "Learned potentials made this structure. NEP89 quenched the two films, and PET-MAD relaxed them, and then, with every mass set to 25 u, melted the middle of the stack at 5000 K, held it at 3200 K for 4.5 ps, cooled it to 1400 K in 9 ps and then to 100 K, and relaxed it. r²SCAN in VASP at 420 eV (PAW, Γ point, dipole correction) then relaxed it for up to 12 steps, towards 0.12 eV/Å. Atoms tagged 0 stayed where the potentials put them, and those tagged 2 moved as one body. A threshold shift is the vacuum step of a blank, which is the same stack with a layer of HfO₂, less this stack's. The learned potential is poor for open 4f shells, so it melted Y in place of Dy, and only the DFT relaxation tells the two apart. There Dy is trivalent, with its 4f electrons held in the core, so their levels are left out of the gap. The learned potential is poor for open 4f shells, so it melted Y in place of Gd, and only the DFT relaxation tells the two apart. There Gd is trivalent, with its 4f electrons held in the core, so their levels are left out of the gap. Our DFT code has no PAW file of Eu, Gd or Yb with 4f in the core, so VASP calculated these cells. The undoped ones are our DFT code's.", "check_against_measurements": "This method missed its check: for six elements, differences between mean shifts were 0.32 V off, where 0.25 was allowed and predicting no change gives 0.44. That supports a large change's direction, and not its size. The other quantities are unchecked. Measured with Dy alone, in other stacks: about −0.25 V from a 1 nm cap, of which an unknown share reached the interface (Van Elshocht et al., Journal of Vacuum Science and Technology B 27, 209, 2009). Measured with Gd alone, in other stacks: about −0.35 V from a cap of unknown dose, though +0.11 V without the gate's silicon overlayer (Caraveo-Frescas et al., Applied Physics Letters, 2012).", "limits": "There is no silicon channel, gate metal or fixed charge, and the layer was put at the interface by hand. The potentials have no explicit long-range electrostatics. PET-MAD's energies favour large dipoles more than r²SCAN's do, so it probably exaggerates differences between layers. The slab's free faces can set its gap. The melt's height is fixed by an assumed volume for each oxide, which the added thickness mostly repeats.", "note": "This is one small glass. Its step scatters from glass to glass by 0.6 to 1.2 V, depending on the layer, so only the mean of many is a prediction. A state's shares are of its weight inside VASP's PAW spheres, and another division would give other shares.", "caution": "Some of these results are doubtful; see the notes after them.", "zero_of_the_shifts": "The blank only adds HfO₂ to HfO₂, which should shift nothing, yet its vacuum step lies 0.26 ± 0.05 V from that of the stack with no layer, for an unknown cause. So the zero of these shifts is unsure by about that much, and those from the blank were mostly more negative than the measured ones.", "threshold_shift_of_all_cells_V": {"mean": -0.451, "standard_error": 0.075, "cells": 128, "mean_from_the_stack_with_no_layer": -0.186}, "r2SCAN": {"vacuum_step_hafnia_less_silica_eV": -0.903, "slab_gap_eV": 4.039, "highest_filled_state_shares": {"O": 0.89, "Si": 0.0, "Hf": 0.02, "Dy": 0.08, "Gd": 0.0}, "lowest_empty_state_shares": {"O": 0.17, "Si": 0.0, "Hf": 0.7, "Dy": 0.05, "Gd": 0.08}, "threshold_shift_V": -0.724, "largest_force_left_eV_per_angstrom": 0.226, "dopants": {"Dy": {"effective_coordination_number": 4.87, "oxygen_bond_angstrom": 2.243, "share_of_its_oxygens_on_Si": 0.35, "share_of_its_oxygens_on_Hf": 0.65}, "Gd": {"effective_coordination_number": 4.81, "oxygen_bond_angstrom": 2.268, "share_of_its_oxygens_on_Si": 0.73, "share_of_its_oxygens_on_Hf": 0.36}}, "Si_O_Si_bridges": 42, "oxygens_on_one_Si": 12, "O_O_bonds": 0}, "structure_from_the_learned_potentials": {"cell_angstrom": [10.5, 10.5, 29.0], "elements": "O O O Si O Si Si Si O O O O O O Si O Si Si O O O O O O Si O Si O O Si Si Si O Si O O O Si Si O O O O O O O O Si O O O Si O Si O O O O O O Si O Si O Si O Si O Si O Si O O O O O O O Hf O O O O O O Hf Hf Hf O Hf O Hf O O Hf O O O O O O O O O O Hf O O Hf O O O O Hf O Hf Hf O O O O Hf O Hf O O Hf O O O Hf Hf O O Hf Hf Hf Hf O Hf Hf O O Hf Dy O Dy O O Gd O Dy O Dy Dy O O Gd O O Dy O O O", "tags": "10100011111111100111100011000101010111110011101110101110000000100111000011211211212212221111122212121121122211221111222221211221111121222221222111111111111111111111", "positions_angstrom": [[3.722, 8.819, 10.842], [4.009, 0.845, 5.619], [2.87, 1.869, 12.706], [4.506, 9.771, 5.734], [3.148, 3.468, 6.086], [2.521, 4.906, 6.683], [3.563, 5.021, 9.631], [8.72, 3.039, 9.065], [5.662, 10.077, 12.33], [10.33, 6.059, 11.142], [9.715, 10.43, 14.254], [0.375, 1.467, 11.812], [2.414, 5.792, 10.468], [8.499, 7.468, 12.394], [6.573, 2.573, 11.132], [4.399, 2.02, 7.979], [7.486, 9.611, 5.925], [4.001, 2.002, 9.618], [5.929, 3.318, 12.389], [2.745, 1.074, 10.186], [5.92, 7.664, 11.289], [7.993, 0.663, 5.784], [10.472, 0.589, 6.168], [8.596, 8.468, 5.511], [5.288, 9.157, 11.108], [7.713, 6.227, 10.179], [9.773, 7.464, 6.067], [3.448, 8.718, 5.023], [9.188, 4.302, 8.196], [1.965, 1.101, 11.673], [3.411, 1.947, 6.681], [8.974, 6.962, 10.946], [0.634, 7.739, 5.177], [9.58, 2.44, 11.759], [2.069, 1.305, 7.34], [1.771, 9.982, 12.061], [1.714, 7.572, 12.254], [8.522, 7.459, 14.026], [1.373, 6.02, 11.719], [7.271, 3.233, 9.781], [2.666, 6.396, 5.975], [0.243, 10.16, 8.564], [9.334, 8.29, 10.051], [3.448, 3.475, 10.074], [9.525, 3.502, 12.93], [9.349, 5.873, 5.994], [5.845, 9.764, 9.693], [2.174, 8.691, 11.142], [1.396, 8.306, 9.781], [8.902, 1.745, 8.062], [5.367, 1.715, 10.425], [9.834, 4.478, 6.708], [5.064, 5.437, 10.108], [9.309, 0.83, 15.509], [9.771, 3.014, 10.267], [1.863, 9.152, 6.863], [10.144, 7.732, 7.644], [6.03, 9.548, 5.152], [9.42, 3.087, 5.902], [0.948, 4.583, 6.856], [9.185, 1.55, 6.462], [3.348, 5.159, 8.04], [6.133, 6.652, 10.046], [7.209, 9.273, 7.488], [2.166, 7.961, 5.748], [7.988, 1.697, 11.744], [0.006, 8.606, 8.98], [0.07, 1.342, 16.345], [1.078, 0.036, 7.224], [4.611, 9.432, 7.332], [5.838, 8.989, 8.286], [5.655, 7.423, 8.674], [5.786, 5.674, 17.898], [0.177, 6.194, 18.341], [1.71, 4.325, 23.925], [2.507, 10.223, 15.666], [5.933, 9.59, 18.078], [4.149, 0.816, 23.975], [9.998, 0.758, 18.35], [8.747, 9.942, 19.254], [1.745, 2.578, 21.968], [8.251, 4.709, 19.348], [1.709, 0.824, 23.921], [6.962, 7.819, 23.926], [0.498, 0.82, 20.279], [5.587, 4.319, 22.452], [0.338, 4.321, 22.45], [8.255, 6.068, 23.55], [1.011, 2.57, 18.203], [7.23, 2.729, 19.901], [7.645, 6.162, 14.582], [4.504, 4.107, 18.232], [5.436, 7.842, 16.007], [4.152, 4.318, 23.976], [5.586, 0.817, 22.453], [9.399, 0.82, 23.977], [5.705, 7.787, 20.343], [1.747, 9.569, 21.967], [0.63, 9.519, 18.188], [9.402, 4.32, 23.975], [6.117, 0.353, 15.409], [0.587, 7.922, 20.336], [9.718, 2.572, 22.16], [8.507, 0.152, 16.784], [10.048, 7.39, 14.514], [8.253, 9.567, 23.551], [9.723, 9.573, 22.162], [4.47, 2.567, 22.162], [6.981, 9.127, 16.449], [3.284, 3.928, 19.771], [6.997, 6.07, 21.966], [9.721, 6.07, 22.156], [2.941, 8.115, 18.948], [5.888, 5.895, 15.711], [4.362, 5.352, 14.737], [10.015, 4.216, 18.434], [8.252, 2.569, 23.552], [4.471, 9.566, 22.159], [6.998, 9.564, 21.968], [6.961, 4.322, 23.922], [1.711, 7.818, 23.919], [6.234, 2.13, 16.338], [1.748, 6.066, 21.963], [9.688, 7.976, 18.649], [8.18, 7.56, 19.87], [4.472, 6.067, 22.159], [0.336, 0.823, 22.452], [6.31, 0.882, 20.333], [2.958, 0.739, 19.372], [5.841, 4.299, 20.281], [1.896, 9.556, 19.822], [1.994, 2.407, 19.925], [9.403, 7.818, 23.972], [6.213, 2.656, 18.241], [0.338, 7.819, 22.447], [5.59, 7.817, 22.452], [3.002, 6.067, 23.548], [3.001, 2.569, 23.551], [4.151, 7.817, 23.976], [6.795, 6.115, 19.754], [3.003, 9.566, 23.55], [6.995, 2.568, 21.969], [6.958, 0.818, 23.922], [6.878, 9.472, 19.828], [2.255, 1.807, 16.241], [2.971, 5.251, 17.563], [1.76, 5.407, 15.67], [2.2, 7.537, 15.567], [4.317, 2.658, 16.725], [3.621, 3.808, 13.228], [8.338, 7.87, 17.167], [1.125, 8.968, 14.322], [8.202, 1.953, 15.031], [3.509, 8.644, 16.814], [2.009, 6.094, 19.611], [0.602, 4.221, 20.22], [1.783, 5.083, 12.933], [7.276, 0.209, 13.472], [8.917, 2.371, 18.853], [6.699, 3.956, 15.736], [8.732, 4.15, 14.764], [2.328, 3.445, 14.978], [7.643, 8.764, 14.454], [10.157, 4.416, 16.396]]}, "structure_after_r2SCAN": {"cell_angstrom": [10.5, 10.5, 29.0], "elements": "O O O Si O Si Si Si O O O O O O Si O Si Si O O O O O O Si O Si O O Si Si Si O Si O O O Si Si O O O O O O O O Si O O O Si O Si O O O O O O Si O Si O Si O Si O Si O Si O O O O O O O Hf O O O O O O Hf Hf Hf O Hf O Hf O O Hf O O O O O O O O O O Hf O O Hf O O O O Hf O Hf Hf O O O O Hf O Hf O O Hf O O O Hf Hf O O Hf Hf Hf Hf O Hf Hf O O Hf Dy O Dy O O Gd O Dy O Dy Dy O O Gd O O Dy O O O", "tags": "10100011111111100111100011000101010111110011101110101110000000100111000011211211212212221111122212121121122211221111222221211221111121222221222111111111111111111111", "positions_angstrom": [[3.82, 8.5, 10.82], [4.009, 0.845, 5.619], [2.903, 1.667, 12.685], [4.506, 9.771, 5.734], [3.148, 3.468, 6.086], [2.521, 4.906, 6.683], [3.66, 4.95, 9.604], [8.774, 3.027, 9.063], [5.647, 9.93, 12.334], [10.438, 5.86, 10.92], [9.948, 10.074, 14.04], [0.446, 1.199, 11.612], [2.535, 5.728, 10.444], [8.642, 7.123, 12.298], [6.691, 2.431, 11.112], [4.399, 2.02, 7.979], [7.486, 9.611, 5.925], [4.078, 1.931, 9.611], [6.074, 3.136, 12.395], [2.853, 0.958, 10.13], [6.12, 7.577, 11.24], [7.993, 0.663, 5.784], [10.472, 0.589, 6.168], [8.596, 8.468, 5.511], [5.336, 9.006, 11.1], [7.817, 6.152, 9.977], [9.773, 7.464, 6.067], [3.448, 8.718, 5.023], [9.188, 4.302, 8.196], [2.052, 0.908, 11.602], [3.411, 1.947, 6.681], [9.09, 6.786, 10.806], [0.634, 7.739, 5.177], [9.694, 2.222, 11.635], [2.069, 1.305, 7.34], [1.928, 9.794, 11.974], [1.7, 7.409, 12.149], [8.75, 7.083, 13.918], [1.42, 5.839, 11.638], [7.354, 3.207, 9.817], [2.666, 6.396, 5.975], [0.243, 10.16, 8.564], [9.445, 8.222, 10.083], [3.541, 3.408, 10.093], [9.699, 3.238, 12.838], [9.349, 5.873, 5.994], [5.832, 9.723, 9.711], [2.257, 8.5, 11.051], [1.494, 8.247, 9.657], [8.902, 1.745, 8.062], [5.459, 1.642, 10.377], [9.834, 4.478, 6.708], [5.174, 5.361, 10.036], [9.561, 0.46, 15.313], [9.885, 2.927, 10.201], [1.863, 9.152, 6.863], [10.144, 7.732, 7.644], [6.03, 9.548, 5.152], [9.42, 3.087, 5.902], [0.948, 4.583, 6.856], [9.185, 1.55, 6.462], [3.348, 5.159, 8.04], [6.236, 6.584, 9.962], [7.209, 9.273, 7.488], [2.166, 7.961, 5.748], [8.102, 1.501, 11.607], [0.058, 8.593, 8.966], [0.34, 0.957, 16.126], [1.078, 0.036, 7.224], [4.611, 9.432, 7.332], [5.838, 8.989, 8.286], [5.655, 7.423, 8.674], [6.121, 5.253, 17.724], [0.564, 5.74, 18.093], [2.111, 3.851, 23.685], [2.772, 9.894, 15.432], [6.277, 9.2, 17.93], [4.55, 0.342, 23.735], [10.335, 0.297, 18.12], [9.118, 9.465, 19.027], [2.146, 2.105, 21.729], [8.598, 4.233, 19.144], [2.11, 0.351, 23.682], [7.363, 7.346, 23.686], [0.863, 0.351, 20.048], [5.988, 3.845, 22.212], [0.739, 3.848, 22.21], [8.656, 5.594, 23.31], [1.35, 2.12, 17.98], [7.56, 2.262, 19.666], [7.867, 5.8, 14.47], [4.832, 3.68, 18.035], [5.72, 7.482, 15.868], [4.553, 3.844, 23.736], [5.987, 0.344, 22.213], [9.8, 0.347, 23.738], [6.098, 7.319, 20.119], [2.148, 9.096, 21.728], [0.964, 9.065, 17.946], [9.803, 3.846, 23.736], [6.387, -0.06, 15.262], [0.947, 7.464, 20.1], [10.119, 2.099, 21.92], [8.824, -0.281, 16.586], [10.279, 7.014, 14.388], [8.654, 9.094, 23.311], [10.124, 9.099, 21.922], [4.871, 2.094, 21.922], [7.285, 8.734, 16.306], [3.657, 3.411, 19.562], [7.398, 5.597, 21.727], [10.122, 5.597, 21.916], [3.277, 7.692, 18.71], [6.116, 5.547, 15.577], [4.57, 5.078, 14.625], [10.35, 3.74, 18.283], [8.653, 2.096, 23.313], [4.872, 9.093, 21.92], [7.399, 9.091, 21.729], [7.362, 3.848, 23.683], [2.112, 7.345, 23.679], [6.448, 1.748, 16.108], [2.148, 5.593, 21.724], [10.038, 7.519, 18.423], [8.567, 7.076, 19.657], [4.873, 5.594, 21.92], [0.736, 0.35, 22.212], [6.684, 0.416, 20.114], [3.291, 0.263, 19.126], [6.205, 3.838, 20.058], [2.233, 9.104, 19.592], [2.349, 1.928, 19.687], [9.804, 7.344, 23.732], [6.561, 2.226, 17.992], [0.739, 7.345, 22.208], [5.991, 7.343, 22.213], [3.403, 5.593, 23.308], [3.402, 2.096, 23.311], [4.552, 7.343, 23.736], [7.168, 5.653, 19.544], [3.404, 9.093, 23.31], [7.396, 2.094, 21.73], [7.359, 0.345, 23.683], [7.264, 9.005, 19.625], [2.5, 1.488, 15.961], [3.314, 4.848, 17.429], [1.928, 5.125, 15.672], [2.434, 7.224, 15.447], [4.554, 2.249, 16.547], [3.744, 3.655, 13.077], [8.638, 7.449, 16.987], [1.341, 8.637, 14.208], [8.431, 1.58, 14.876], [3.797, 8.351, 16.599], [2.373, 5.669, 19.391], [0.982, 3.758, 20.008], [1.827, 4.899, 12.842], [7.493, -0.172, 13.298], [9.279, 1.894, 18.7], [6.891, 3.59, 15.561], [8.945, 3.806, 14.692], [2.534, 3.246, 14.867], [7.889, 8.4, 14.328], [10.385, 3.976, 16.277]]}, "notes_on_the_results": {"known_limit": "Where our DFT code holds a lanthanide's 4f shell in the core, it uses pslibrary's PAW files with an added f projector. That projector was set by agreement with VASP, so a repeat in VASP isn't wholly independent. "}, "run_times": ["melt and quench of 2 cells with the learned potential PET-MAD, 64 runs (164 atoms): 3,601 to 6,739 s each on 4 vCPUs (AMD EPYC).", "r²SCAN relaxation in VASP, 128 runs (164 atoms): 1,107 to 6,938 s each on 16 vCPUs (AMD EPYC, Intel Xeon).", "HSE06 single point in VASP, 4 runs (164 atoms): 1,391 to 2,169 s each on 16 vCPUs (AMD EPYC, Intel Xeon)."]}